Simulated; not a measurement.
{"formula": "CeIn3", "space_group": "Pm-3m", "property": "relaxed structure and ground state", "method": {"name": "BLYP", "program": "dft", "in_general": "The crystal is relaxed with density functional theory in a plane-wave PAW code, using BLYP, a GGA functional, with spin. DFT starts from a learned potential's guess (PET-MAD or PET-OMat) where that lies near the starting structure, and from the starting structure too where the guess goes far. A few collinear magnetic orders are tried wherever a moment survives, and the relaxation keeps the starting symmetry unless such an order lowers it. All this is at 0 K, for perfectly ordered crystals, without zero-point energy, spin–orbit coupling, a Hubbard U or long-range dispersion forces."}, "notes": ["Ce's 4f electrons are in the valence. Functionals often place such levels poorly, and we haven't tested BLYP on them."], "caution": "Some of these results are doubtful; see the notes after them.", "values": {"volume_Å3_per_atom": 28.54, "density_g_per_cm3": 7.05, "formation_energy_eV_per_atom": -0.374, "band_gap_eV": 0.0, "magnetic_order": "antiferromagnetic", "net_spin_moment_μB_per_formula_unit": 0.0, "largest_atomic_spin_moment_μB": 0.97}, "structure": {"cell": {"a": 4.851}, "sites": [["Ce", "1a", 0, 0, 0], ["In", "3c", 0, 0.5, 0.5]], "relaxed_in": "BLYP", "starting_structure": "a measured one from the Crystallography Open Database", "before_relaxation": {"space_group": "Pm-3m", "cell": {"a": 4.691}, "sites": [["Ce", "1a", 0, 0, 0], ["In", "3c", 0, 0.5, 0.5]]}}, "measured": ["Measured at an unlisted temperature: a = 4.691 Å (Moshopoulou et al., Acta Crystallographica B, 2006; COD 2100455). The relaxed volume is 10.6% larger."], "notes_on_the_results": {"notes": ["Relaxed CeIn₃: space group Pm-3m, 4 atoms in the primitive cell, 28.54 Å³ per atom, 7.05 g/cm³", "Neighbours: Ce has 12 In at 3.43 Å [cuboctahedron]. In has 4 Ce at 3.43 Å and 8 In at 3.43 Å [cuboctahedron].", "Formation energy: −0.374 eV per atom, from fcc Ce (space group Fm-3m) and tetragonal In (space group I4/mmm).", "Magnetism: undecided, since the lowest states are too close to rank with confidence. One has a net moment of 1.0 μB per formula unit, and the results here are for another, which is antiferromagnetic, with no net moment. Spins are opposed in all of the Ce–Ce pairs at 4.85 Å and in none at 6.86 Å. The spins form alternating (111) layers, 2.8 Å apart. The moments within atomic spheres, whose radii are about 0.4 of each atom's shortest bond and so grow with it, are Ce ±0.97 μB.", "This is the lowest state found from five collinear starts. On the structure relaxed from parallel spins, rougher runs with fewer k-points give the states these energies in meV per Ce, by the share of Ce–Ce pairs that are opposed: this order (all at 4.85 Å), −7.3; 1/3 at 4.85 Å, −5.7; 2/3 at 4.85 Å, −4.1; parallel, 0. With the full k-points, and relaxed only where that promised a gain, this state lies 2.5 meV per Ce below parallel spins. This order promised next to none, so its structure is the one to which the parallel start relaxed. The list leaves out the state without moments, which lies at +51.", "Band gap (BLYP): none, so it is a metal. The density of states at the Fermi level, averaged over about 0.1 eV, is 2.65 per eV per atom."]}, "run_times": {"this_calculation": ["BLYP single point, 9 runs: from 1 s (4 atoms, 250 k-points, light settings) to 58 s (8 atoms, 250 k-points, spin-polarised, light settings) on 4 vCPUs, summing to 2.5 min.", "BLYP single point (8 atoms, 250 k-points, spin-polarised, light settings): 34 s on 16 vCPUs (Intel Xeon).", "BLYP relaxation (4 atoms, 500 k-points, spin-polarised, 5 steps): 16 s on 4 vCPUs (AMD EPYC).", "BLYP relaxation, 2 runs (4 atoms, 2,048 k-points, spin-polarised): 24 s (4 steps) and 64 s (3 steps) on 16 vCPUs (Intel Xeon).", "BLYP single point with band energies (8 atoms, 1,024 k-points, bands at 45 k-points, spin-polarised): 12 s on 16 vCPUs (AMD EPYC).", "Together these used 47 vCPU-minutes."]}}